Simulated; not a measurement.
{"material": "amorphous Dy₀.₇Y₀.₃O₁.₅ on 3C-SiC", "family": "amorphous insulators on silicon, germanium and other cubic channels", "design": {"channel": "3C-SiC", "host": "Dy", "guest": "Y", "share": 0.3, "nitrogen": 0}, "what": "one periodic stack of amorphous Dy₀.₇Y₀.₃O₁.₅ and 3C-SiC(001), with two interfaces", "formula": "Dy21Y9C60O65Si70", "method": "A stack is periodic, with two abrupt interfaces on 3C-SiC(001), and has no native oxide, interlayer, hydrogen or fixed charge. Both of the channel's faces end in Si. The insulator has just enough extra anions to take the electrons of the faces' cut bonds. The insulator was melted and quenched between the faces by the learned potential PET-MAD, with every mass set to 25 u, under restraints that keep the channel whole, its back bonds free of anions, the anions apart and the film unpolarised. Then r²SCAN relaxed it for up to about eight steps at one k-point, with the channel's inner planes held, and lined up the two sides by the potentials at their atoms. The insulator's edges are medians over 6 cells of the glass alone, which PET-MAD quenched and r²SCAN relaxed. They are from PBE0 with 1/ε∞ of exact exchange, in one snapshot of PET-MAD's zero-point and 300 K vibrations. The channel's edges are HSE06's at r²SCAN's lattice, with the valence edge raised as spin–orbit coupling raises r²SCAN's. The code is our DFT code, but for the channel's lattice and spin–orbit shift and the glass's ε∞, which are VASP's.", "check_against_measurements": {"summary": "This method failed its check, against internal photoemission from one group on 12 channels and photoemission from seven groups on silicon. Between channels, a change in the insulator's conduction edge over the channel's valence edge was 0.68 eV off (root mean square), where 0.5 was allowed and predicting no change gives 0.70. A change of insulator was 0.69 eV off for electrons, against 0.64, and 0.87 for holes, against 0.92. Without silica, both were about twice as far off as predicting no change. Against internal photoemission, the conduction edges of insulators other than silica lay 0.5 eV too low on silicon, on average, and 0.5 eV too high on germanium. Barriers for holes were 0.7 eV too high on average, and Al₂O₃'s and HfO₂'s on silicon 0.9 to 2.3 eV too high. Nine of the alloy channels weren't compared, SiGe among them. The channel's gap, which the barrier for electrons subtracts, is unchecked, as are the density, the permittivity and the bonds.", "properties": {}}, "known_limit": "Where our DFT code holds a lanthanide's 4f shell in the core, it uses pslibrary's PAW files with an added f projector. That projector was set by agreement with VASP, so a repeat in VASP isn't wholly independent.", "caveats": ["The potential feels no long-range field, and it sets where the ions near the interface end up, and so the interface's dipole. Melting eight pairs again in r²SCAN moved their mean barriers by up to 0.7 eV, and the standard errors leave that out.", "A stack has a gap if r²SCAN gives it over 0.3 eV at its one k-point. The others are averaged in, and the mean is unsound if they are the majority.", "The learned potential treated Dy as Y. DFT has Dy with its 4f shell in the core, so the edges leave out any 4f levels.", "By our own rule, a cell is partly crystallised if its cations' strongest Bragg peak is over half a perfect crystal's. Glassy ones have 0.15 to 0.4 of it, and some lie between.", "The hybrid's gaps of these glasses can miss those of real films by about 2 eV either way. Silica's is 9.9 eV against a measured 8.9 (Afanas'ev and Stesmans, 2000)."], "this_stack": {"electron_barrier_ev": 2.525, "hole_barrier_ev": 0.66, "r2scan_gap_at_one_k_point_ev": 2.132}, "mean_of_all_stacks": {"electron_barrier_ev": 2.645, "hole_barrier_ev": 0.539, "percent_with_a_gap": 100.0}, "partly_crystallised": false, "strongest_bragg_peak_of_the_cations": 0.393, "mean_atom_of_the_channel_faces": {"bonds_to_insulator_anions": 2.0, "bonds_to_insulator_cations": 0.0, "bonds_along_the_face": 0.0, "share_with_under_four_bonds": 0.0}, "largest_force_left_ev_angstrom": 0.058, "quench_ps": 13.8, "structure_from_learned_potential": {"lattice_angstrom": [[8.708, 4.354, 0.0], [-4.354, 8.708, 0.0], [0.0, 0.0, 29.436]], "sites_fractional": [["Si", 0.0119, 0.0033, 0.4371], ["Si", 0.287, 0.0973, 0.4353], ["Si", 0.2062, 0.4027, 0.435], ["Si", 0.4794, 0.4995, 0.4443], ["Si", 0.3755, 0.8022, 0.4451], ["Si", 0.7305, 0.91, 0.4513], ["Si", 0.5727, 0.1991, 0.442], ["Si", 0.9239, 0.2999, 0.4486], ["Si", 0.8256, 0.5988, 0.4554], ["Si", 0.1034, 0.7016, 0.435], ["C", 0.248, 0.2494, 0.4014], ["C", 0.3452, 0.9461, 0.4042], ["C", 0.4449, 0.6551, 0.4086], ["C", 0.5445, 0.3536, 0.4069], ["C", 0.6513, 0.0487, 0.4109], ["C", 0.7518, 0.7487, 0.4146], ["C", 0.8501, 0.4474, 0.4131], ["C", 0.9519, 0.1547, 0.4061], ["C", 0.0525, 0.8532, 0.4021], ["C", 0.1518, 0.5507, 0.4016], ["Si", 0.0972, 0.2008, 0.3671], ["Si", 0.2004, 0.8996, 0.3664], ["Si", 0.3029, 0.6023, 0.3678], ["Si", 0.4009, 0.3005, 0.3675], ["Si", 0.502, 0.9968, 0.3702], ["Si", 0.6013, 0.7014, 0.3732], ["Si", 0.7008, 0.4009, 0.3721], ["Si", 0.7989, 0.1018, 0.3705], ["Si", 0.8961, 0.7989, 0.3701], ["Si", 0.9957, 0.4985, 0.3696], ["C", 0.15, 0.05, 0.3328], ["C", 0.45, 0.15, 0.3328], ["C", 0.35, 0.45, 0.3328], ["C", 0.65, 0.55, 0.3328], ["C", 0.55, 0.85, 0.3328], ["C", 0.85, 0.95, 0.3328], ["C", 0.75, 0.25, 0.3328], ["C", 0.05, 0.35, 0.3328], ["C", 0.95, 0.65, 0.3328], ["C", 0.25, 0.75, 0.3328], ["Si", 0.0, 0.0, 0.2958], ["Si", 0.3, 0.1, 0.2958], ["Si", 0.2, 0.4, 0.2958], ["Si", 0.5, 0.5, 0.2958], ["Si", 0.4, 0.8, 0.2958], ["Si", 0.7, 0.9, 0.2958], ["Si", 0.6, 0.2, 0.2958], ["Si", 0.9, 0.3, 0.2958], ["Si", 0.8, 0.6, 0.2958], ["Si", 0.1, 0.7, 0.2958], ["C", 0.25, 0.25, 0.2589], ["C", 0.35, 0.95, 0.2589], ["C", 0.45, 0.65, 0.2589], ["C", 0.55, 0.35, 0.2589], ["C", 0.65, 0.05, 0.2589], ["C", 0.75, 0.75, 0.2589], ["C", 0.85, 0.45, 0.2589], ["C", 0.95, 0.15, 0.2589], ["C", 0.05, 0.85, 0.2589], ["C", 0.15, 0.55, 0.2589], ["Si", 0.1, 0.2, 0.2219], ["Si", 0.2, 0.9, 0.2219], ["Si", 0.3, 0.6, 0.2219], ["Si", 0.4, 0.3, 0.2219], ["Si", 0.5, 1.0, 0.2219], ["Si", 0.6, 0.7, 0.2219], ["Si", 0.7, 0.4, 0.2219], ["Si", 0.8, 0.1, 0.2219], ["Si", 0.9, 0.8, 0.2219], ["Si", 1.0, 0.5, 0.2219], ["C", 0.15, 0.05, 0.1849], ["C", 0.45, 0.15, 0.1849], ["C", 0.35, 0.45, 0.1849], ["C", 0.65, 0.55, 0.1849], ["C", 0.55, 0.85, 0.1849], ["C", 0.85, 0.95, 0.1849], ["C", 0.75, 0.25, 0.1849], ["C", 0.05, 0.35, 0.1849], ["C", 0.95, 0.65, 0.1849], ["C", 0.25, 0.75, 0.1849], ["Si", 0.0, 0.0, 0.1479], ["Si", 0.3, 0.1, 0.1479], ["Si", 0.2, 0.4, 0.1479], ["Si", 0.5, 0.5, 0.1479], ["Si", 0.4, 0.8, 0.1479], ["Si", 0.7, 0.9, 0.1479], ["Si", 0.6, 0.2, 0.1479], ["Si", 0.9, 0.3, 0.1479], ["Si", 0.8, 0.6, 0.1479], ["Si", 0.1, 0.7, 0.1479], ["C", 0.25, 0.25, 0.1109], ["C", 0.35, 0.95, 0.1109], ["C", 0.45, 0.65, 0.1109], ["C", 0.55, 0.35, 0.1109], ["C", 0.65, 0.05, 0.1109], ["C", 0.75, 0.75, 0.1109], ["C", 0.85, 0.45, 0.1109], ["C", 0.95, 0.15, 0.1109], ["C", 0.05, 0.85, 0.1109], ["C", 0.15, 0.55, 0.1109], ["Si", 0.0956, 0.2005, 0.0722], ["Si", 0.1984, 0.9013, 0.0746], ["Si", 0.301, 0.5999, 0.0749], ["Si", 0.4027, 0.3038, 0.0725], ["Si", 0.5, 0.0053, 0.0745], ["Si", 0.5964, 0.7, 0.0743], ["Si", 0.6969, 0.4004, 0.0713], ["Si", 0.8036, 0.1032, 0.0726], ["Si", 0.9019, 0.7984, 0.0757], ["Si", 0.9992, 0.4975, 0.0744], ["C", 0.1466, 0.0479, 0.0346], ["C", 0.4539, 0.1541, 0.0342], ["C", 0.3494, 0.4559, 0.0355], ["C", 0.6393, 0.5537, 0.0334], ["C", 0.5477, 0.8541, 0.0391], ["C", 0.8547, 0.945, 0.0382], ["C", 0.7552, 0.253, 0.0321], ["C", 0.0457, 0.3528, 0.0338], ["C", 0.9499, 0.6485, 0.0384], ["C", 0.2507, 0.7505, 0.0386], ["Si", 0.0031, 0.9705, 0.9986], ["Si", 0.2987, 0.1064, 0.0003], ["Si", 0.2023, 0.3961, 0.0005], ["Si", 0.4772, 0.5305, 0.9921], ["Si", 0.3946, 0.8199, 0.0032], ["Si", 0.7025, 0.892, 0.0049], ["Si", 0.6112, 0.1849, 0.9949], ["Si", 0.8942, 0.3331, 0.9912], ["Si", 0.7934, 0.616, 0.0027], ["Si", 0.1067, 0.6826, 0.0037], ["Y", 0.3114, 0.4906, 0.6028], ["O", 0.9035, 0.0052, 0.8587], ["O", 0.4901, 0.6436, 0.8522], ["O", 0.2327, 0.4477, 0.744], ["O", 0.2471, 0.2501, 0.9737], ["Dy", 0.5855, 0.4199, 0.833], ["O", 0.9781, 0.0895, 0.5859], ["O", 0.1334, 0.4246, 0.5602], ["Dy", 0.9064, 0.4788, 0.8849], ["Dy", 0.6884, 0.3852, 0.5421], ["O", 0.5694, 0.5442, 0.4863], ["Y", 0.2364, 0.8703, 0.5534], ["Dy", 0.5511, 0.7113, 0.5446], ["O", 0.7857, 0.2948, 0.8597], ["O", 0.6792, 0.8941, 0.5038], ["O", 0.6187, 0.2561, 0.9469], ["Y", 0.9717, 0.5822, 0.5763], ["O", 0.6324, 0.2276, 0.4909], ["Y", 0.8773, 0.1678, 0.8009], ["O", 0.2551, 0.2837, 0.655], ["Dy", 0.2278, 0.9716, 0.7633], ["Y", 0.4453, 0.8522, 0.8681], ["O", 0.8418, 0.4906, 0.97], ["O", 0.2404, 0.7721, 0.8835], ["Dy", 0.8505, 0.9157, 0.5597], ["Dy", 0.4424, 0.0299, 0.6416], ["O", 0.3531, 0.1795, 0.7552], ["O", 0.3352, 0.4418, 0.4666], ["O", 0.0265, 0.7969, 0.5526], ["O", 0.9706, 0.3703, 0.7688], ["Y", 0.0996, 0.1018, 0.6495], ["O", 0.376, 0.3683, 0.848], ["O", 0.6597, 0.026, 0.9756], ["O", 0.7491, 0.7567, 0.9751], ["Dy", 0.6357, 0.6167, 0.6481], ["O", 0.9784, 0.6604, 0.4659], ["O", 0.1211, 0.5863, 0.6379], ["Dy", 0.4712, 0.7161, 0.7529], ["Dy", 0.2296, 0.7561, 0.6754], ["O", 0.6692, 0.2677, 0.7756], ["O", 0.8262, 0.4251, 0.5994], ["Dy", 0.774, 0.1188, 0.9091], ["O", 0.2905, 0.1049, 0.5498], ["O", 0.7779, 0.5662, 0.8218], ["O", 0.6217, 0.1889, 0.5846], ["Dy", 0.0939, 0.2257, 0.5376], ["O", 0.7619, 0.7369, 0.5941], ["O", 0.8831, 0.2541, 0.4992], ["O", 0.2293, 0.7471, 0.4669], ["O", 0.544, 0.5116, 0.5844], ["O", 0.2422, 0.737, 0.7517], ["O", 0.2388, 0.9293, 0.6257], ["O", 0.1097, 0.4824, 0.8515], ["O", 0.9133, 0.7101, 0.8895], ["Dy", 0.561, 0.0765, 0.755], ["O", 0.8877, 0.9585, 0.4702], ["O", 0.5144, 0.9067, 0.5848], ["O", 0.5302, 0.5031, 0.7646], ["O", 0.0798, 0.3526, 0.4658], ["O", 0.415, 0.9026, 0.7015], ["Dy", 0.5097, 0.0699, 0.5338], ["Dy", 0.7857, 0.8124, 0.8384], ["O", 0.9452, 0.237, 0.6775], ["O", 0.4102, 0.5928, 0.6707], ["O", 0.9761, 0.7989, 0.7926], ["Dy", 0.0814, 0.6067, 0.7856], ["O", 0.932, 0.2829, 0.9412], ["O", 0.4214, 0.1433, 0.4631], ["O", 0.6647, 0.4288, 0.6836], ["Dy", 0.0711, 0.4189, 0.694], ["Dy", 0.2113, 0.3053, 0.8024], ["O", 0.6409, 0.9457, 0.8778], ["O", 0.1041, 0.1118, 0.8011], ["O", 0.9567, 0.6083, 0.7202], ["O", 0.4335, 0.8611, 0.4921], ["O", 0.9562, 0.0262, 0.9503], ["Y", 0.0484, 0.8759, 0.8974], ["O", 0.5679, 0.1612, 0.6847], ["O", 0.805, 0.5616, 0.5091], ["O", 0.1498, 0.054, 0.4669], ["Y", 0.3123, 0.5434, 0.8903], ["O", 0.6821, 0.716, 0.7162], ["O", 0.0656, 0.82, 0.9749], ["Y", 0.7454, 0.2588, 0.6454], ["O", 0.3347, 0.6808, 0.5654], ["O", 0.4465, 0.4572, 0.945], ["Dy", 0.4337, 0.367, 0.7125], ["O", 0.1546, 0.5442, 0.9717], ["Dy", 0.7684, 0.4843, 0.7499], ["O", 0.7634, 0.9801, 0.7688], ["O", 0.0774, 0.9368, 0.7019], ["O", 0.4378, 0.9117, 0.7967], ["O", 0.3472, 0.9599, 0.9728], ["Dy", 0.8838, 0.8323, 0.7281], ["O", 0.4405, 0.6923, 0.9714]]}, "structure_after_r2scan": {"lattice_angstrom": [[8.708, 4.354, 0.0], [-4.354, 8.708, 0.0], [0.0, 0.0, 29.436]], "sites_fractional": [["Si", 0.0123, 0.0021, 0.4374], ["Si", 0.2884, 0.0973, 0.4361], ["Si", 0.2069, 0.4026, 0.4364], ["Si", 0.4818, 0.4991, 0.4453], ["Si", 0.3769, 0.8004, 0.4457], ["Si", 0.7307, 0.907, 0.4519], ["Si", 0.5743, 0.1982, 0.443], ["Si", 0.9258, 0.2985, 0.45], ["Si", 0.8263, 0.5958, 0.4561], ["Si", 0.1033, 0.7015, 0.4358], ["C", 0.2485, 0.2496, 0.4021], ["C", 0.3458, 0.9457, 0.4048], ["C", 0.4457, 0.654, 0.409], ["C", 0.5452, 0.3525, 0.4075], ["C", 0.6519, 0.0478, 0.4114], ["C", 0.7521, 0.7474, 0.4148], ["C", 0.8514, 0.4457, 0.4136], ["C", 0.9527, 0.154, 0.4067], ["C", 0.0535, 0.8526, 0.4023], ["C", 0.1519, 0.5503, 0.4025], ["Si", 0.0979, 0.2011, 0.3676], ["Si", 0.2011, 0.8994, 0.3668], ["Si", 0.3028, 0.602, 0.3684], ["Si", 0.4012, 0.3005, 0.3681], ["Si", 0.5022, 0.9968, 0.3707], ["Si", 0.6016, 0.701, 0.3735], ["Si", 0.7012, 0.4004, 0.3726], ["Si", 0.7993, 0.1016, 0.371], ["Si", 0.8966, 0.7985, 0.3706], ["Si", 0.9965, 0.4981, 0.3702], ["C", 0.15, 0.05, 0.3328], ["C", 0.45, 0.15, 0.3328], ["C", 0.35, 0.45, 0.3328], ["C", 0.65, 0.55, 0.3328], ["C", 0.55, 0.85, 0.3328], ["C", 0.85, 0.95, 0.3328], ["C", 0.75, 0.25, 0.3328], ["C", 0.05, 0.35, 0.3328], ["C", 0.95, 0.65, 0.3328], ["C", 0.25, 0.75, 0.3328], ["Si", 0.0, 0.0, 0.2958], ["Si", 0.3, 0.1, 0.2958], ["Si", 0.2, 0.4, 0.2958], ["Si", 0.5, 0.5, 0.2958], ["Si", 0.4, 0.8, 0.2958], ["Si", 0.7, 0.9, 0.2958], ["Si", 0.6, 0.2, 0.2958], ["Si", 0.9, 0.3, 0.2958], ["Si", 0.8, 0.6, 0.2958], ["Si", 0.1, 0.7, 0.2958], ["C", 0.25, 0.25, 0.2589], ["C", 0.35, 0.95, 0.2589], ["C", 0.45, 0.65, 0.2589], ["C", 0.55, 0.35, 0.2589], ["C", 0.65, 0.05, 0.2589], ["C", 0.75, 0.75, 0.2589], ["C", 0.85, 0.45, 0.2589], ["C", 0.95, 0.15, 0.2589], ["C", 0.05, 0.85, 0.2589], ["C", 0.15, 0.55, 0.2589], ["Si", 0.1, 0.2, 0.2219], ["Si", 0.2, 0.9, 0.2219], ["Si", 0.3, 0.6, 0.2219], ["Si", 0.4, 0.3, 0.2219], ["Si", 0.5, 1.0, 0.2219], ["Si", 0.6, 0.7, 0.2219], ["Si", 0.7, 0.4, 0.2219], ["Si", 0.8, 0.1, 0.2219], ["Si", 0.9, 0.8, 0.2219], ["Si", 1.0, 0.5, 0.2219], ["C", 0.15, 0.05, 0.1849], ["C", 0.45, 0.15, 0.1849], ["C", 0.35, 0.45, 0.1849], ["C", 0.65, 0.55, 0.1849], ["C", 0.55, 0.85, 0.1849], ["C", 0.85, 0.95, 0.1849], ["C", 0.75, 0.25, 0.1849], ["C", 0.05, 0.35, 0.1849], ["C", 0.95, 0.65, 0.1849], ["C", 0.25, 0.75, 0.1849], ["Si", 0.0, 0.0, 0.1479], ["Si", 0.3, 0.1, 0.1479], ["Si", 0.2, 0.4, 0.1479], ["Si", 0.5, 0.5, 0.1479], ["Si", 0.4, 0.8, 0.1479], ["Si", 0.7, 0.9, 0.1479], ["Si", 0.6, 0.2, 0.1479], ["Si", 0.9, 0.3, 0.1479], ["Si", 0.8, 0.6, 0.1479], ["Si", 0.1, 0.7, 0.1479], ["C", 0.25, 0.25, 0.1109], ["C", 0.35, 0.95, 0.1109], ["C", 0.45, 0.65, 0.1109], ["C", 0.55, 0.35, 0.1109], ["C", 0.65, 0.05, 0.1109], ["C", 0.75, 0.75, 0.1109], ["C", 0.85, 0.45, 0.1109], ["C", 0.95, 0.15, 0.1109], ["C", 0.05, 0.85, 0.1109], ["C", 0.15, 0.55, 0.1109], ["Si", 0.096, 0.1993, 0.0722], ["Si", 0.1984, 0.9, 0.0744], ["Si", 0.3012, 0.5992, 0.0753], ["Si", 0.4031, 0.3024, 0.0726], ["Si", 0.5009, 0.0046, 0.0742], ["Si", 0.5969, 0.699, 0.0743], ["Si", 0.6977, 0.3989, 0.0713], ["Si", 0.8039, 0.1019, 0.0721], ["Si", 0.9025, 0.7977, 0.0754], ["Si", 0.9994, 0.4964, 0.0744], ["C", 0.1466, 0.0462, 0.0351], ["C", 0.4555, 0.1533, 0.0342], ["C", 0.3492, 0.4544, 0.0373], ["C", 0.6406, 0.5518, 0.0345], ["C", 0.5484, 0.8524, 0.0396], ["C", 0.8562, 0.944, 0.0379], ["C", 0.7552, 0.2511, 0.0323], ["C", 0.0462, 0.351, 0.0348], ["C", 0.9504, 0.647, 0.0389], ["C", 0.2513, 0.7486, 0.0393], ["Si", 0.0057, 0.9676, 0.9978], ["Si", 0.2995, 0.1037, 0.0013], ["Si", 0.2033, 0.394, 0.0018], ["Si", 0.4787, 0.5264, 0.9949], ["Si", 0.3955, 0.816, 0.0039], ["Si", 0.7032, 0.8893, 0.0054], ["Si", 0.6136, 0.1835, 0.9937], ["Si", 0.896, 0.3291, 0.992], ["Si", 0.7946, 0.6119, 0.0031], ["Si", 0.1077, 0.6801, 0.0046], ["Y", 0.3294, 0.4766, 0.604], ["O", 0.9133, 0.9841, 0.8589], ["O", 0.5124, 0.6111, 0.8595], ["O", 0.2571, 0.4166, 0.7456], ["O", 0.2471, 0.2474, 0.9755], ["Dy", 0.6017, 0.3956, 0.8351], ["O", 0.9766, 0.0741, 0.5859], ["O", 0.1436, 0.4006, 0.5653], ["Dy", 0.9212, 0.4602, 0.8845], ["Dy", 0.6955, 0.3794, 0.5424], ["O", 0.5732, 0.5415, 0.4874], ["Y", 0.2486, 0.8574, 0.554], ["Dy", 0.5567, 0.7069, 0.5466], ["O", 0.8021, 0.2716, 0.8592], ["O", 0.6813, 0.8879, 0.5046], ["O", 0.6274, 0.2498, 0.9451], ["Y", 0.9913, 0.5633, 0.5795], ["O", 0.6351, 0.2243, 0.4918], ["Y", 0.8967, 0.1412, 0.8013], ["O", 0.2798, 0.2258, 0.6589], ["Dy", 0.2534, 0.946, 0.7626], ["Y", 0.4627, 0.8221, 0.8662], ["O", 0.8423, 0.4849, 0.9715], ["O", 0.2552, 0.7513, 0.8822], ["Dy", 0.8623, 0.8957, 0.5571], ["Dy", 0.4373, 0.033, 0.6422], ["O", 0.3809, 0.1528, 0.7611], ["O", 0.3368, 0.4425, 0.4675], ["O", 0.0392, 0.7758, 0.5565], ["O", 0.9939, 0.3413, 0.7708], ["Y", 0.1022, 0.0748, 0.6501], ["O", 0.3918, 0.3431, 0.851], ["O", 0.6605, 0.0228, 0.9761], ["O", 0.7495, 0.753, 0.9764], ["Dy", 0.6615, 0.5863, 0.6467], ["O", 0.9768, 0.6641, 0.4666], ["O", 0.1374, 0.5605, 0.6413], ["Dy", 0.4889, 0.6865, 0.7457], ["Dy", 0.2439, 0.74, 0.6746], ["O", 0.685, 0.2408, 0.775], ["O", 0.8258, 0.4265, 0.6036], ["Dy", 0.7817, 0.1012, 0.9086], ["O", 0.2912, 0.0941, 0.5502], ["O", 0.7961, 0.5418, 0.8233], ["O", 0.6196, 0.1867, 0.5857], ["Dy", 0.0966, 0.2088, 0.5382], ["O", 0.7609, 0.7325, 0.594], ["O", 0.8856, 0.2516, 0.5006], ["O", 0.2293, 0.7473, 0.4677], ["O", 0.5524, 0.5022, 0.5845], ["O", 0.2576, 0.7119, 0.7506], ["O", 0.2409, 0.9108, 0.6258], ["O", 0.1258, 0.4587, 0.8531], ["O", 0.9284, 0.6924, 0.8915], ["Dy", 0.5834, 0.0426, 0.7542], ["O", 0.8892, 0.9559, 0.4711], ["O", 0.5016, 0.9015, 0.584], ["O", 0.55, 0.4806, 0.7675], ["O", 0.0814, 0.3526, 0.4678], ["O", 0.4189, 0.893, 0.7013], ["Dy", 0.5123, 0.0642, 0.5342], ["Dy", 0.7995, 0.7895, 0.8393], ["O", 0.9573, 0.2208, 0.6781], ["O", 0.4322, 0.5813, 0.6723], ["O", 0.9932, 0.7701, 0.7957], ["Dy", 0.1046, 0.5829, 0.7873], ["O", 0.9381, 0.2764, 0.9428], ["O", 0.4224, 0.1425, 0.4644], ["O", 0.6763, 0.4003, 0.6862], ["Dy", 0.0906, 0.3929, 0.6974], ["Dy", 0.229, 0.2774, 0.8048], ["O", 0.6523, 0.9234, 0.8794], ["O", 0.1264, 0.0806, 0.8034], ["O", 0.9761, 0.5782, 0.7238], ["O", 0.4368, 0.8528, 0.4933], ["O", 0.9637, 0.0194, 0.9488], ["Y", 0.0636, 0.8603, 0.8958], ["O", 0.5896, 0.1338, 0.6856], ["O", 0.8105, 0.5542, 0.5098], ["O", 0.1501, 0.0538, 0.4674], ["Y", 0.3269, 0.5196, 0.8915], ["O", 0.7045, 0.6871, 0.7156], ["O", 0.0693, 0.8165, 0.9754], ["Y", 0.757, 0.2375, 0.6452], ["O", 0.3398, 0.6644, 0.5678], ["O", 0.4484, 0.4437, 0.9499], ["Dy", 0.4616, 0.3324, 0.7179], ["O", 0.1555, 0.5409, 0.9736], ["Dy", 0.787, 0.4561, 0.7515], ["O", 0.7843, 0.9499, 0.771], ["O", 0.0898, 0.9114, 0.7037], ["O", 0.4636, 0.8719, 0.7941], ["O", 0.347, 0.9568, 0.9746], ["Dy", 0.904, 0.8019, 0.7307], ["O", 0.442, 0.6857, 0.9733]]}, "definitions": "The barrier for holes is the channel's valence edge less the insulator's, and that for electrons is the insulator's conduction edge less the channel's. By our own rule, the glass's valence edge passes over one filled level for every 20 anions, which in oxides usually puts it 0.2 to 0.7 eV under the highest, and with nitrogen can put it further. Its conduction edge passes over up to as many empty levels that are spread over fewer than ten atoms.", "run_times": ["r²SCAN and HSE06 on the channel's crystal in our DFT code (8 atoms): 9 s on 16 vCPUs (AMD EPYC).", "melt, quench and vibrations of the glass with PET-MAD, 6 runs (100 atoms): 1,499 to 1,558 s each on 4 vCPUs (AMD EPYC).", "r²SCAN relaxation of the glass in our DFT code, 6 runs (100 atoms): 156 to 472 s each on 16 vCPUs (Intel Xeon).", "levels of the glass in our DFT code, once with HSE06 and twice with dielectric-dependent PBE0, 6 runs (100 atoms): 427 to 939 s each on 16 vCPUs (Intel Xeon).", "melt and quench of the insulator on the channel with PET-MAD, 10 runs (225 atoms): 623 to 1,046 s each on 16 vCPUs (AMD EPYC, Intel Xeon).", "r²SCAN relaxation of the stack in our DFT code, 10 runs (225 atoms): 120 to 270 s each on 16 vCPUs (AMD EPYC, Intel Xeon)."]}